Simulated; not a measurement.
{"material": "Sc(0001) on NiSi(111) (MnP structure)", "family": "metal films on ceramics with which they would react", "design": {"metal": "Sc(0001)", "substrate": "NiSi(111)"}, "interface": "Sc(0001) on NiSi(111) (MnP structure)", "metal_structure": "hcp", "model": "A clean film on a clean face, at 0 K. It is strained to a common cell with at least six of its atoms to a layer, and never to a smaller one or a multiple of that, even where the two lattices match, so it usually meets the face at many different sites. The work of adhesion is the work to part them, or twice the metal's surface energy if that is less. The contact angle follows from it by the Young–Dupré equation.", "method": "r²SCAN+rVV10 with PAW at 450 eV, in the DFT code. The learned potential PET-MAD searched for the face's reconstruction and the film's placing, and DFT relaxed the lowest that it found, with the ceramic's lower half held and the film's outer layers rigid. There is no dipole correction. Each material's crystal and surface energy, and an insulator's band edges, were calculated once beforehand, and aren't among this design's timed runs.", "check_against_measurements": {"summary": "This method failed its check. On 45 pairs that would react, changes in the work of adhesion were 1.3 J/m² from those of liquid drops, mostly read at second hand, where 0.45 was allowed and predicting none gives 0.94. Under half of the large changes had the right sign. The drops' works were divided by 0.78, for temperature. A real drop lies on the products of its reaction, while this film lies on the unreacted crystal. The angle was not scored, and the height and any barrier are unchecked.", "properties": {}}, "caution": "Some of these results are doubtful; see the notes after them.", "work_of_adhesion_J_per_m2": 3.0, "work_to_part_J_per_m2": 4.03, "work_to_part_before_sides_relax_J_per_m2": 4.47, "work_to_part_by_PET_MAD_J_per_m2": 3.65, "given_back_as_sides_relax_J_per_m2": {"film": 0.26, "ceramic": 0.18}, "contact_angle_degrees": 0, "metal_surface_energy_J_per_m2": 1.5, "ceramic_surface_energy_mean_of_both_faces_J_per_m2": 2.08, "first_layer_above_highest_ceramic_atom_angstrom": 1.48, "first_layer_to_nearest_ceramic_atom": {"Sc–Ni": {"least_angstrom": 2.54, "mean_angstrom": 2.67, "film_atoms": 8, "film_atoms_near_the_least": 7, "near_means_within_angstrom": 0.35}, "Sc–Si": {"least_angstrom": 2.67, "mean_angstrom": 2.71, "film_atoms": 8, "film_atoms_near_the_least": 8, "near_means_within_angstrom": 0.35}}, "in_the_top_angstrom_of_a_cell_of_the_bare_face": "3 Ni and 4 Si", "area_angstrom2": 75.8, "film_principal_strains": [0.0199, -0.0262], "angle_as_laid_between_film_shortest_in_plane_bond_and_face_shortest_repeat_degrees": 13.3, "k_mesh": [4, 2, 1], "crystals": ["NiSi is indexed in Pnma, with a = 5.106 Å, b = 3.337 Å, c = 5.549 Å, as DFT relaxed it. It started from the Crystallography Open Database's entry 2300558, which PET-MAD relaxed first."], "structure_relaxed_by_PET_MAD": {"cell_angstrom": [[-1.825, 6.212, 0.0], [-10.375, -6.212, 0.0], [0.0, 0.0, 29.472]], "elements": ["Ni", "Ni", "Si", "Si", "Ni", "Ni", "Si", "Si", "Si", "Si", "Ni", "Ni", "Si", "Si", "Ni", "Ni", "Ni", "Ni", "Si", "Si", "Ni", "Ni", "Si", "Si", "Si", "Si", "Ni", "Ni", "Si", "Si", "Ni", "Ni", "Ni", "Ni", "Si", "Si", "Ni", "Ni", "Si", "Si", "Si", "Si", "Ni", "Ni", "Si", "Si", "Ni", "Ni", "Ni", "Ni", "Si", "Si", "Ni", "Ni", "Si", "Si", "Si", "Si", "Ni", "Ni", "Si", "Si", "Ni", "Ni", "Sc", "Sc", "Sc", "Sc", "Sc", "Sc", "Sc", "Sc", "Sc", "Sc", "Sc", "Sc", "Sc", "Sc", "Sc", "Sc", "Sc", "Sc", "Sc", "Sc", "Sc", "Sc", "Sc", "Sc", "Sc", "Sc", "Sc", "Sc", "Sc", "Sc", "Sc", "Sc"], "positions_angstrom": [[-3.562, 3.434, 5.5], [-7.837, -2.779, 5.5], [-5.725, 2.966, 5.784], [-9.999, -3.246, 5.784], [-5.587, -1.669, 6.157], [-11.687, -1.669, 6.157], [-4.024, -0.013, 6.136], [-10.124, -0.013, 6.136], [-1.659, -0.665, 6.048], [-7.759, -0.665, 6.048], [-6.199, 0.843, 6.418], [-10.474, -5.369, 6.418], [-1.908, 2.265, 6.472], [-8.008, 2.265, 6.472], [-4.117, 1.948, 7.347], [-8.392, -4.264, 7.347], [-3.238, -1.781, 7.529], [-9.338, -1.781, 7.529], [-11.575, -2.106, 8.31], [-5.475, -2.106, 8.31], [-1.101, -0.59, 8.47], [-7.201, -0.59, 8.47], [-5.799, 1.17, 8.656], [-10.074, -5.042, 8.656], [-3.348, 0.187, 8.691], [-9.448, 0.187, 8.691], [-1.939, 1.95, 8.837], [-8.039, 1.95, 8.837], [-3.658, 3.48, 9.061], [-7.932, -2.732, 9.061], [-5.898, 3.158, 9.784], [-10.173, -3.054, 9.784], [-5.062, -0.57, 10.052], [-11.156, -0.573, 10.058], [-2.987, 5.302, 10.803], [-7.304, -0.842, 10.779], [-2.879, 0.652, 10.92], [-9.015, 0.667, 10.997], [-1.484, 2.405, 11.166], [-7.612, 2.439, 11.145], [-5.152, 1.416, 11.205], [-9.422, -4.786, 11.188], [-3.739, 3.166, 11.391], [-8.032, -3.024, 11.369], [-3.635, -1.501, 11.508], [-9.774, -1.517, 11.544], [-1.654, 4.317, 12.422], [-5.914, -1.763, 12.316], [-0.704, 0.649, 12.512], [-6.86, 0.71, 12.57], [-2.972, 0.423, 13.159], [-9.061, 0.328, 13.282], [-4.773, 1.872, 13.514], [-8.977, -4.447, 13.532], [-3.222, 3.363, 13.902], [-7.48, -2.826, 13.704], [-0.79, 2.493, 13.884], [-6.907, 2.768, 13.678], [-3.671, -1.748, 13.758], [-9.766, -1.915, 13.776], [-5.372, -0.244, 14.077], [-11.454, -0.363, 14.082], [-3.336, 5.535, 14.48], [-7.605, -0.784, 14.571], [-9.556, -0.001, 16.067], [-10.645, 3.105, 16.043], [-12.646, 0.768, 16.24], [-15.011, -2.225, 16.212], [-17.096, -4.907, 15.891], [-13.712, 3.908, 16.08], [-15.69, 0.957, 15.819], [-18.127, -1.927, 16.113], [-8.835, 1.763, 18.625], [-9.765, 4.836, 18.676], [-12.107, 2.451, 18.796], [-14.443, -0.072, 18.739], [-16.779, -2.366, 18.881], [-11.167, -0.669, 18.785], [-13.489, -3.194, 18.758], [-17.664, 0.742, 18.691], [-9.312, -0.235, 21.38], [-10.224, 2.871, 21.38], [-12.59, 0.542, 21.38], [-14.955, -1.788, 21.38], [-17.321, -4.118, 21.38], [-13.502, 3.648, 21.38], [-15.868, 1.318, 21.38], [-18.233, -1.012, 21.38], [-8.827, 1.577, 23.972], [-9.74, 4.683, 23.972], [-12.105, 2.353, 23.972], [-14.471, 0.024, 23.972], [-16.836, -2.306, 23.972], [-11.193, -0.753, 23.972], [-13.558, -3.082, 23.972], [-17.749, 0.8, 23.972]]}, "structure_relaxed_by_DFT": {"cell_angstrom": [[-1.825, 6.212, 0.0], [-10.375, -6.212, 0.0], [0.0, 0.0, 29.472]], "elements": ["Ni", "Ni", "Si", "Si", "Ni", "Ni", "Si", "Si", "Si", "Si", "Ni", "Ni", "Si", "Si", "Ni", "Ni", "Ni", "Ni", "Si", "Si", "Ni", "Ni", "Si", "Si", "Si", "Si", "Ni", "Ni", "Si", "Si", "Ni", "Ni", "Ni", "Ni", "Si", "Si", "Ni", "Ni", "Si", "Si", "Si", "Si", "Ni", "Ni", "Si", "Si", "Ni", "Ni", "Ni", "Ni", "Si", "Si", "Ni", "Ni", "Si", "Si", "Si", "Si", "Ni", "Ni", "Si", "Si", "Ni", "Ni", "Sc", "Sc", "Sc", "Sc", "Sc", "Sc", "Sc", "Sc", "Sc", "Sc", "Sc", "Sc", "Sc", "Sc", "Sc", "Sc", "Sc", "Sc", "Sc", "Sc", "Sc", "Sc", "Sc", "Sc", "Sc", "Sc", "Sc", "Sc", "Sc", "Sc", "Sc", "Sc"], "positions_angstrom": [[-3.562, 3.434, 5.5], [-7.837, -2.779, 5.5], [-5.725, 2.966, 5.784], [-9.999, -3.246, 5.784], [-5.587, -1.669, 6.157], [-11.687, -1.669, 6.157], [-4.024, -0.013, 6.136], [-10.124, -0.013, 6.136], [-1.659, -0.665, 6.048], [-7.759, -0.665, 6.048], [-6.199, 0.843, 6.418], [-10.474, -5.369, 6.418], [-1.908, 2.265, 6.472], [-8.008, 2.265, 6.472], [-4.117, 1.948, 7.347], [-8.392, -4.264, 7.347], [-3.238, -1.781, 7.529], [-9.338, -1.781, 7.529], [-11.575, -2.106, 8.31], [-5.475, -2.106, 8.31], [-1.101, -0.59, 8.47], [-7.201, -0.59, 8.47], [-5.799, 1.17, 8.656], [-10.074, -5.042, 8.656], [-3.348, 0.187, 8.691], [-9.448, 0.187, 8.691], [-1.939, 1.95, 8.837], [-8.039, 1.95, 8.837], [-3.658, 3.48, 9.061], [-7.932, -2.732, 9.061], [-5.898, 3.158, 9.784], [-10.173, -3.054, 9.784], [-5.057, -0.579, 10.056], [-11.149, -0.585, 10.053], [-2.99, 5.297, 10.798], [-7.313, -0.857, 10.77], [-2.88, 0.641, 10.911], [-9.02, 0.656, 10.981], [-1.488, 2.414, 11.17], [-7.615, 2.436, 11.134], [-5.158, 1.415, 11.186], [-9.443, -4.798, 11.175], [-3.739, 3.156, 11.367], [-8.035, -3.042, 11.347], [-3.639, -1.526, 11.527], [-9.787, -1.539, 11.557], [-1.685, 4.322, 12.436], [-5.92, -1.768, 12.302], [-0.733, 0.654, 12.499], [-6.883, 0.698, 12.537], [-3.012, 0.379, 13.136], [-9.088, 0.308, 13.263], [-4.789, 1.879, 13.472], [-8.989, -4.441, 13.496], [-3.254, 3.364, 13.895], [-7.516, -2.799, 13.645], [-0.799, 2.494, 13.872], [-6.937, 2.747, 13.644], [-3.728, -1.756, 13.785], [-9.805, -1.905, 13.784], [-5.398, -0.222, 14.069], [-11.481, -0.343, 14.076], [-3.359, 5.537, 14.444], [-7.624, -0.782, 14.549], [-9.564, -0.004, 16.032], [-10.638, 3.108, 16.005], [-12.667, 0.764, 16.239], [-14.99, -2.193, 16.213], [-17.109, -4.885, 15.891], [-13.713, 3.93, 16.038], [-15.671, 0.974, 15.753], [-18.135, -1.912, 16.07], [-8.805, 1.778, 18.591], [-9.712, 4.878, 18.648], [-12.056, 2.463, 18.766], [-14.401, -0.091, 18.741], [-16.751, -2.402, 18.83], [-11.132, -0.656, 18.758], [-13.436, -3.192, 18.744], [-17.591, 0.724, 18.657], [-9.305, -0.251, 21.327], [-10.218, 2.855, 21.327], [-12.583, 0.525, 21.327], [-14.949, -1.804, 21.327], [-17.314, -4.134, 21.327], [-13.496, 3.631, 21.327], [-15.861, 1.302, 21.327], [-18.227, -1.028, 21.327], [-8.821, 1.561, 23.919], [-9.734, 4.667, 23.919], [-12.099, 2.337, 23.919], [-14.464, 0.008, 23.919], [-16.83, -2.322, 23.919], [-11.186, -0.769, 23.919], [-13.552, -3.099, 23.919], [-17.743, 0.784, 23.919]]}, "work_of_adhesion_is_capped": "The calculated work to part is larger than the metal's own work of cohesion, so the work of adhesion is the latter. The work to part is the interface's, and a margin of under about 0.1 J/m² doesn't settle which would break first.", "notes_on_the_results": {"warnings": ["The first layer's atoms have moved sideways against one another by 0.5 Å in rms, so that layer has turned or rearranged under the rest of the film, and the results are for that structure. In PET-MAD this placing takes 3.65 J/m² to part, against a median of 3.65 for all 16.", "The ceramic's top, from which the height is taken, is at its highest Ni, and 0.21 Å above the bare face's. Of the atoms in its outer 1 Å, 4 of 6 Ni have risen by 0.11 to 0.21 Å, 2 of 8 Si have risen by 0.10 to 0.17 Å and 2 of 8 Si have sunk by 0.14 to 0.22 Å. The rest have kept their heights within 0.1 Å.", "By PET-MAD's energies of known phases, these two would react, by 0.60 eV an atom. This is their contact before any new phase has grown."]}, "run_times": ["search of a film's placings with PET-MAD (96 atoms): 78 s on 16 vCPUs (AMD EPYC).", "r²SCAN+rVV10 relaxation of a slab, 5 runs (32 to 96 atoms): 35 to 222 s each on 16 vCPUs (AMD EPYC, Intel Xeon)."]}